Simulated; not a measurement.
{"formula": "Zr5Sb3As", "space_group": "P6_3/mcm", "property": "orbital make-up of the electronic states", "method": {"name": "r²SCAN, with Löwdin's projections of the states", "program": "our DFT code", "known_error": "In our tests on 61 crystals, our DFT code and VASP agreed within 0.05 eV on a centre and 1 point on a share nine times in ten, but another choice of orbitals often changes a share by 10 to 60% of itself, and typically moves a centre by 0.1 eV, or by 0.3 for an early metal's d and 0.7 for a metal's p."}, "notes": ["Our DFT code projects the states on free atoms' orbitals, made orthogonal by Löwdin's method, and our own script averages over energy, so counts and shares are approximate.", "A shell's centre is the mean energy of the middle 80% of its filled states, over all its element's atoms, and its marks are the means around their 10% and 90% points. Its count includes its share of the bonds, so a formally empty shell has one too.", "Energies are from the Fermi level, and states are counted down to −17 eV. A shell may have gaps between its marks, so its centre is a mean and needn't be a level. Weight in a distant band can pull a mark far out, and the centre too.", "Densities of states are of both spins, and are converged to about 5%, except beside narrow peaks and in dips. Those at the Fermi level are averaged over about 0.1 eV, so beside a steep edge they take in its tail.", "The rest of the states lies in shells that aren't named, such as most elements' outer s, or in no orbital, as between the atoms. Most metals' empty p shells aren't projected on, so their neighbours' counts and shares take in part of that weight.", "These states are calculated without spin–orbit coupling, which would split Sb 5p."], "values": {"filled_shells": {"Zr 4d": {"electrons_per_atom": 3.3, "centre_eV": -2.52, "lower_mark_eV": -6.7, "upper_mark_eV": -0.5}, "Sb 5s": {"electrons_per_atom": 1.5, "centre_eV": -10.59, "lower_mark_eV": -11.4, "upper_mark_eV": -8.3}, "Sb 5p": {"electrons_per_atom": 3.5, "centre_eV": -4.0, "lower_mark_eV": -5.8, "upper_mark_eV": -2.3}, "As 4s": {"electrons_per_atom": 1.5, "centre_eV": -12.18, "lower_mark_eV": -13.3, "upper_mark_eV": -9.3}, "As 4p": {"electrons_per_atom": 3.6, "centre_eV": -4.3, "lower_mark_eV": -6.4, "upper_mark_eV": -1.9}}, "states_at_the_fermi_level_per_eV_per_atom": 0.64, "mean_states_per_eV_per_atom_in_ranges_from_the_fermi_level": {"−1.5 to 0 eV": 0.54, "−0.3 to 0 eV": 0.57, "0 to 0.3 eV": 0.55, "0 to 1.5 eV": 0.77}, "shares_at_the_fermi_level_percent": {"Zr 4d": 78, "Sb 5p": 8, "As 4p": 5, "Sb 5s": 1, "the rest": 7}, "states_at_the_fermi_level_per_eV_per_atom_of_its_element": {"Zr 4d": 0.9, "Sb 5s": 0.022, "Sb 5p": 0.16, "As 4s": 0.011, "As 4p": 0.3}}, "structure": {"cell": {"a": 8.629, "c": 5.95}, "sites": [["Zr", "4d", "1/3", "2/3", 0], ["Zr", "6g", 0.2625, 0, 0.25], ["Sb", "6g", 0.6043, 0, 0.25], ["As", "2b", 0, 0, 0]], "relaxed_in": "r²SCAN", "starting_structure": "a calculated one from the Materials Project"}, "ground_state": {"method": "r²SCAN", "program": "our DFT code", "energy_above_hull_meV_per_atom": 23, "magnetic_order": "none"}, "notes_on_the_results": {"notes": ["Within 1.5 eV of the Fermi level the density of states, per eV and atom and averaged over about 0.1 eV, is highest (1.12) at +1.35 eV. Within 1.5 eV of the Fermi level it is lowest (0.31) at −0.65 eV."]}, "run_times": {"this_property": ["Our DFT code, r²SCAN single point with density of states (18 atoms, 150 k-points, 891-point k-mesh for the density of states): 25 s on 16 vCPUs (AMD EPYC)."]}}